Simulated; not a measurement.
{"formula": "PdAu2F8", "space_group": "C2/m", "property": "phonon spectrum", "method": {"name": "harmonic phonons by finite displacements in r²SCAN+rVV10", "program": "Our DFT code for the forces and phonopy 4.13 for the dynamical matrices, with our own scripts for the force constants, their interpolation and the sums", "known_error": "In our tests of r²SCAN, 11 of 136 crystals with a measured structure had an imaginary mode, and in 7 crystals whose lowest mode was at 20i to 73i cm⁻¹, VASP's lay within 9 cm⁻¹ of it. Those tests had phonopy's usual interpolation, and not this one, which hasn't been tested against measurement. It's least sure for the softest sound waves, which it can make too stiff or too soft, above all in layers, chains or molecules."}, "notes": ["The force constants are from frozen waves at 6 distinct wavevectors, on a superlattice that is at least 9 Å across.", "The LO–TO splitting is from Born charges and ε∞ found by perturbation theory in our DFT code with PBEsol+U, on the crystal as relaxed in PBEsol+U, with a U of 2.5 eV on Au, so the longitudinal modes and the highest frequency are less sure than the rest.", "The optical frequencies at Γ are without the shift of the longitudinal modes.", "The zone's boundary is listed only where a wave doubles the cell.", "A negative frequency is an imaginary one.", "Wavevectors q are in the reciprocal axes of the conventional cell.", "The values leave out spin–orbit coupling.", "The remaining notes are on the crystal's structure and ground state.", "Without a U, the gap in r²SCAN+rVV10 of a compound with moments on an open d shell can be several times too narrow.", "With spin–orbit coupling a gap in r²SCAN+rVV10 is usually too narrow, so it needn't be nearer the real one than the gap without.", "r²SCAN+rVV10 can choose the wrong magnetic order, or give one to a crystal that really has none."], "caution": "Some of these results are doubtful; see the notes after them.", "structure": {"cell": {"a": 8.854, "b": 7.364, "c": 4.887, "beta": 102.06}, "sites": [["Pd", "2a", 0, 0, 0], ["Au", "4i", 0.3162, 0, 0.5328], ["F", "4i", 0.1862, 0, 0.8287], ["F", "4i", 0.4495, 0, 0.2399], ["F", "8j", 0.1115, 0.171, 0.2682]], "relaxed_in": "r²SCAN+rVV10", "starting_structure": "a calculated one from the Alexandria database"}, "values": {"has_imaginary_modes": true, "most_imaginary_frequency_cm-1": -102, "most_imaginary_at": "q = (1, 0, 0)", "highest_frequency_cm-1": 576, "optical_frequencies_at_gamma_cm-1": [-11, 16, 55, 66, 82, 96, 123, 131, 145, 155, 163, 165, 180, 211, 214, 230, 241, 266, 279, 310, 330, 332, 362, 380, 457, 483, 503, 540, 545, 551], "highest_longitudinal_frequency_at_gamma_cm-1": 576, "frequencies_at_zone_boundary_cm-1": {"q = (1, 0, 0)": [-102, -38, 16, 37, 37, 68, 79, 96, 122, 128, 141, 152, 154, 172, 175, 191, 210, 211, 223, 229, 246, 285, 314, 334, 344, 362, 387, 454, 468, 505, 540, 557, 558], "q = (1, 0, 1/2)": [-86, 43, 52, 68, 72, 77, 87, 92, 93, 103, 133, 144, 150, 151, 167, 182, 192, 215, 235, 238, 282, 304, 316, 320, 338, 379, 414, 473, 483, 505, 538, 544, 556], "q = (0, 0, 1/2)": [-67, -60, -13, 43, 70, 78, 78, 91, 105, 125, 133, 145, 159, 166, 177, 197, 204, 205, 223, 237, 290, 292, 312, 312, 355, 385, 411, 460, 468, 504, 539, 553, 561], "q = (1/2, 1/2, 0)": [-66, 12, 43, 49, 56, 57, 80, 91, 92, 130, 134, 147, 152, 159, 178, 187, 211, 221, 225, 230, 260, 304, 308, 330, 347, 350, 430, 447, 474, 505, 541, 549, 559], "q = (1/2, 1/2, 1/2)": [-58, -50, 6, 36, 61, 67, 74, 105, 125, 130, 132, 144, 149, 157, 158, 186, 206, 216, 217, 228, 281, 290, 301, 340, 341, 394, 397, 447, 474, 506, 541, 548, 558]}, "dispersion_cm-1": {"(ζ, 0, 0)": {"ζ = 0": [-11, 0, 0, 0, 16, 55, 66, 82, 96, 123, 131, 145, 155, 163, 165, 180, 211, 217, 230, 241, 279, 288, 311, 332, 338, 362, 380, 457, 483, 503, 543, 545, 563], "ζ = 1/2*": [-81, -25, 45, 50, 51, 67, 79, 82, 92, 130, 140, 141, 155, 162, 178, 184, 212, 220, 231, 233, 250, 302, 309, 325, 343, 351, 432, 445, 475, 501, 538, 551, 557], "ζ = 1": [-102, -38, 16, 37, 37, 68, 79, 96, 122, 128, 141, 152, 154, 172, 175, 191, 210, 211, 223, 229, 246, 285, 314, 334, 344, 362, 387, 454, 468, 505, 540, 557, 558]}, "(0, ζ, 0)": {"ζ = 0": [-11, 0, 0, 0, 55, 60, 66, 82, 96, 123, 131, 145, 155, 163, 167, 180, 211, 214, 230, 241, 266, 279, 310, 330, 332, 362, 380, 457, 483, 503, 540, 551, 564], "ζ = 1/2*": [-68, 19, 38, 43, 49, 58, 67, 89, 105, 131, 142, 154, 161, 167, 167, 173, 212, 215, 223, 230, 266, 284, 313, 332, 338, 369, 385, 457, 473, 507, 540, 553, 563], "ζ = 1": [-102, -38, 16, 37, 37, 68, 79, 96, 122, 128, 141, 152, 154, 172, 175, 191, 210, 211, 223, 229, 246, 285, 314, 334, 344, 362, 387, 454, 468, 505, 540, 557, 558]}, "(0, 0, ζ)": {"ζ = 0": [-11, 0, 0, 0, 16, 55, 66, 82, 96, 123, 131, 145, 163, 163, 165, 180, 211, 219, 230, 241, 279, 281, 310, 330, 332, 369, 380, 457, 483, 503, 545, 545, 561], "ζ = 1/4*": [-52, -41, 21, 45, 45, 53, 79, 79, 114, 120, 132, 151, 156, 167, 174, 181, 210, 212, 231, 233, 280, 292, 305, 317, 349, 367, 424, 448, 475, 503, 540, 550, 560], "ζ = 1/2": [-67, -60, -13, 43, 70, 78, 78, 91, 105, 125, 133, 145, 159, 166, 177, 197, 204, 205, 223, 237, 290, 292, 312, 312, 355, 385, 411, 460, 468, 504, 539, 553, 561]}}, "density_of_states": {"bin_width_cm-1": 40, "percent_of_modes": [4, 12, 7, 13, 8, 12, 2, 7, 6, 3, 2, 6, 4, 8, 1], "percent_imaginary": 5.4}, "mean_frequency_cm-1": null, "zero_point_energy_meV_per_atom": null, "vibrational_entropy_J_per_K_mol_atoms": null, "isochoric_heat_capacity_J_per_K_mol_atoms": null}, "ground_state": {"method": "r²SCAN+rVV10", "program": "our DFT code", "energy_above_hull_meV_per_atom": null, "magnetic_order": "antiferromagnetic"}, "notes_on_the_results": {"notes": ["For the interpolation, each force constant, apart from the dipoles' part, which is summed by Ewald's method, is shared among its pair's periodic images, with weights that fall as the seventh power of their distance, and the shares are then adjusted to meet Born and Huang's conditions of rotational invariance and zero stress. That leaves the modes at the superlattice's own wavevectors as they were calculated.", "There are imaginary modes at 6 of the 6 wavevectors that were calculated. The lowest calculated mode is 102i cm⁻¹ at the zone-boundary point q = (1, 0, 0). It has 80% of its kinetic energy on F and 20% on Au. F moves furthest. So the crystal would distort at 0 K, unless zero-point motion prevents it. Heat can make such a structure stable, which harmonic phonons can't show.", "The sums over the modes don't count as values, since they need every mode to be real. With every imaginary mode, which is 5.4% of all, taken as a real one of the same size, the sums over the zone give a mean frequency of 241 cm⁻¹, a zero-point energy of 44.7 meV per atom, and at 298 K an entropy of 30.5 and a heat capacity of 21.6 J/(K·mol of atoms). The lowest gap in the spectrum runs from 434 to 445 cm⁻¹.", "The forces are those of its calculated antiferromagnetic order at 0 K.", "The dispersion's lines are in the reciprocal axes of the conventional cell, and run from Γ up to the wave that doubles the primitive cell. A point with * is interpolated, which is least sure for the lowest branches, and can make a real mode imaginary, or an imaginary one real. At ζ = 0 the longitudinal modes have their shift for that direction. On a superlattice under 10 Å across, a low mode with * can be off by half or more, as one was in our test of HfVGe.", "The remaining notes are on the crystal's structure and ground state.", "Against the structure on which the magnetic orders were first compared, the lowest one's relaxation shifts atoms by up to 0.11 Å."]}, "run_times": {"this_property": ["Our DFT code, r²SCAN+rVV10 single point, 92 runs (spin-polarised): from 20 s (11 atoms, 384 k-points) to 3.5 min (22 atoms, 192 k-points) on 16 vCPUs, summing to 2.3 h.", "Our DFT code, PBEsol+U single point, 5 runs (11 atoms, spin-polarised): from 8 s (30 k-points, light settings) to 47 s (256 k-points) on 4 vCPUs (Intel Xeon), summing to 1.7 min.", "Our DFT code, PBEsol+U search for the lowest filling of the orbitals, 2 runs (11 atoms, 18 k-points, spin-polarised, light settings): 8 to 15 s each on 4 vCPUs (Intel Xeon).", "Our DFT code, PBEsol+U relaxation, 3 runs (11 atoms, spin-polarised): from 26 s (256 k-points, 2 steps) to 61 s (120 k-points, 11 steps) on 16 vCPUs (Intel Xeon), summing to 2.0 min.", "Our DFT code, PBEsol+U single point with band energies, 3 runs (11 atoms, 256 k-points, spin-polarised): from 14 s (bands at 234 k-points) to 31 s (bands at 34 k-points) on 16 vCPUs, summing to 64 s.", "Our DFT code, PBEsol+U DFPT permittivity and Born charges with their ground state (11 atoms, 256 k-points, further k-points of its own for the field's response, spin-polarised): 5.2 min on 16 vCPUs (Intel Xeon).", "phonopy, phonon spectrum and thermal properties from given force constants (11 atoms): 6 s on 4 vCPUs (AMD EPYC).", "phonopy, phonon spectrum and thermal properties from given force constants (11 atoms): 2.0 min on 1 vCPU (Intel Xeon).", "phonopy, phonon density of states from given force constants (11 atoms): 42 s on 1 vCPU (Intel Xeon).", "phonopy, phonon dispersion from given force constants (11 atoms): 1 s on 1 vCPU (Intel Xeon).", "Together these used 39 vCPU-hours."]}}